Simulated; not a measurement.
{"formula": "La2ZnSn", "space_group": "P2_1/m", "property": "orbital make-up of the electronic states", "method": {"name": "r²SCAN, with Löwdin's projections of the states", "program": "our DFT code", "known_error": "In our tests on 61 crystals, our DFT code and VASP agreed within 0.05 eV on a centre and 1 point on a share nine times in ten, but another choice of orbitals often changes a share by 10 to 60% of itself, and typically moves a centre by 0.1 eV, or by 0.3 for an early metal's d and 0.7 for a metal's p."}, "notes": ["Our DFT code projects the states on free atoms' orbitals, made orthogonal by Löwdin's method, and our own script averages over energy, so counts and shares are approximate.", "A shell's centre is the mean energy of the middle 80% of its filled states, over all its element's atoms, and its marks are the means around their 10% and 90% points. Its count includes its share of the bonds, so a formally empty shell has one too.", "In our tests against measurement (in arXiv:1505.05245 and arXiv:2007.11150), r²SCAN put the d states of Zn and Cd 1.6 to 3.2 eV too high.", "Energies are from the Fermi level, and states are counted down to −12 eV, or −17 for La 5d, Zn 3d, Sn 5s and Sn 5p. A shell may have gaps between its marks, so its centre is a mean and needn't be a level. Weight in a distant band can pull a mark far out, and the centre too.", "Densities of states are of both spins, and are converged to about 5%, except beside narrow peaks and in dips. Those at the Fermi level are averaged over about 0.1 eV, so beside a steep edge they take in its tail.", "The rest of the states lies in shells that aren't named, such as most elements' outer s, or in no orbital, as between the atoms. Most metals' empty p shells aren't projected on, so their neighbours' counts and shares take in part of that weight.", "The d shell of La is wide enough to take in part of the neighbours' states, so its weight in the filled states and at the Fermi level can be too high.", "The f shell of La is empty in the free atom, so its count is mixed in from other states, and its weight in the filled states and at the Fermi level depends much on the projection.", "These states are calculated without spin–orbit coupling, which would split Sn 5p.", "The remaining notes are on the crystal's structure and ground state.", "r²SCAN can give a metal moments that are too large, or that the real one lacks, and can choose the wrong order."], "values": {"filled_shells": {"La 5d": {"electrons_per_atom": 2.2, "centre_eV": -1.4, "lower_mark_eV": -5.1, "upper_mark_eV": -0.2}, "La 4f": {"electrons_per_atom": 0.1, "centre_eV": -1.06, "lower_mark_eV": -3.8, "upper_mark_eV": -0.2}, "Zn 3d": {"electrons_per_atom": 9.9, "centre_eV": -7.12, "lower_mark_eV": -7.3, "upper_mark_eV": -6.9}, "Sn 5s": {"electrons_per_atom": 1.4, "centre_eV": -7.17, "lower_mark_eV": -8.0, "upper_mark_eV": -4.2}, "Sn 5p": {"electrons_per_atom": 3.2, "centre_eV": -1.74, "lower_mark_eV": -4.0, "upper_mark_eV": -0.7}}, "states_at_the_fermi_level_per_eV_per_atom": 0.63, "mean_states_per_eV_per_atom_in_ranges_from_the_fermi_level": {"−1.5 to 0 eV": 0.87, "−0.3 to 0 eV": 0.7, "0 to 0.3 eV": 0.67, "0 to 1.5 eV": 0.83}, "shares_at_the_fermi_level_percent": {"La 5d": 72, "Sn 5p": 10, "La 4f": 6, "Sn 5s": 1, "the rest": 12}, "states_at_the_fermi_level_per_eV_per_atom_of_its_element": {"La 5d": 0.91, "La 4f": 0.071, "Zn 3d": 0.009, "Sn 5s": 0.013, "Sn 5p": 0.24}}, "structure": {"cell": {"a": 6.42, "b": 4.42, "c": 9.119, "beta": 110.4}, "sites": [["La", "2e", 0.203, 0.25, 0.4164], ["La", "2e", 0.7256, 0.25, 0.9394], ["Zn", "2e", 0.153, 0.25, 0.7863], ["Sn", "2e", 0.6379, 0.25, 0.2909]], "relaxed_in": "r²SCAN", "starting_structure": "a calculated one from the Alexandria database"}, "ground_state": {"method": "r²SCAN", "program": "our DFT code", "energy_above_hull_meV_per_atom": 53, "magnetic_order": "antiferromagnetic"}, "notes_on_the_results": {"notes": ["Within 1.5 eV of the Fermi level the density of states, per eV and atom and averaged over about 0.1 eV, is highest (1.30) at the upper end of that range. Within 1.5 eV of the Fermi level it is lowest (0.61) at +1.10 eV."]}, "run_times": {"this_property": ["Our DFT code, r²SCAN single point with density of states, 2 runs (16 atoms, 144 k-points, 600-point k-mesh for the density of states, spin-polarised): 5.3 to 17 min each on 16 vCPUs.", "Our DFT code, r²SCAN single point with density of states, 2 runs (16 atoms, 432 k-points, 600-point k-mesh for the density of states, spin-polarised): 27 to 41 min each on 32 vCPUs (Intel Xeon).", "Together these used 43 vCPU-hours."]}}